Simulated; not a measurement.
{"formula": "Nb2O5", "space_group": "C2/c", "property": "surface energy and band edges", "of": {"face": "(1 1 1)", "termination": "O, with O at 0.14 Å and O at 0.56 Å beneath it as cut"}, "method": {"name": "r²SCAN on a slab, with HSE06 for the band edges that are marked so", "program": "dft", "known_error": "In our tests on ten faces, ionisation energies were on average 0.4 eV off in HSE06 and 0.8 in r²SCAN, and up to 1.1 and 1.7 too low (MgO), and seven faces' affinities 0.3 and 0.4 eV off on average, and up to 0.9 and 1.2; the surface energy is untested."}, "notes": ["The cut breaks 11.8 Nb–O (2.07 to 2.22 Å) bonds per nm², for the two new faces together.", "The slab is bare and stoichiometric. A learned potential (PET-OMat) chose its cut and starting positions, from which r²SCAN relaxed it, with its middle held. A reconstruction may have been missed.", "The remaining notes are on the crystal's structure and ground state.", "In a wide-gap oxide of Ti, V, Nb, Ta, Mo or W, the gap in r²SCAN is typically 0 to 15% below the measured edge of absorption, by our tests."], "structure": {"cell": {"a": 12.795, "b": 4.893, "c": 5.578, "beta": 104.56}, "sites": [["Nb", "8f", 0.1403, 0.2423, 0.251], ["O", "4e", 0, 0.1057, 0.25], ["O", "8f", 0.1099, 0.4453, 0.9733], ["O", "8f", 0.2055, 0.07, 0.628]], "relaxed_in": "r²SCAN", "starting_structure": "a measured one from the Crystallography Open Database", "slab": {"atoms": 84, "thickness_A": 20.0, "surface_cell": {"a": 6.85, "b": 7.42, "gamma": 93.4}}}, "values": {"surface_energy_J_per_m2": 0.78, "ionisation_energy_eV": 7.54, "electron_affinity_eV": 4.49, "ionisation_energy_hse06_eV": 8.29, "electron_affinity_hse06_eV": 4.22, "gap_at_face_eV": 3.05, "tensile_surface_stress_averaged_over_directions_N_per_m": 1.5, "outer_atoms_move_out_from_slab_middle_A": {"O": 0.03}}, "measured": ["Measured on Nb2O5 (phase not stated): electron affinity 4.25 eV (from conduction band minimum versus vacuum).", "Measured on Nb2O5 (phase not stated): electron affinity 4.25 eV.", "Measured on Nb2O5 (phase not stated): ionisation energy 7.79 eV."], "ground_state": {"method": "r²SCAN", "program": "dft", "energy_above_hull_meV_per_atom": 0, "magnetic_order": "none"}, "run_times": {"this_property": ["The learned potential PET-OMat, first guess at the structure, which DFT may not use (14 atoms): 16 s on 4 vCPUs (AMD EPYC).", "The learned potential PET-OMat, screening and relaxations of candidate slabs, 3 runs (at most 128 atoms): from 88 s (1 face) to 10 min (16 faces) on 16 vCPUs, summing to 13 min.", "r²SCAN relaxation in a fixed cell, 6 runs (cell with vacuum): from 25 s (28 atoms, 12 k-points, 6 steps) to 5.5 min (84 atoms, 9 k-points, 7 steps) on 16 vCPUs, summing to 11 min.", "r²SCAN single point, 6 runs (cell with vacuum): from 7 s (28 atoms, 15 k-points) to 46 s (84 atoms, 9 k-points) on 16 vCPUs (AMD EPYC), summing to 2.0 min.", "r²SCAN single point, 6 runs: from 9 s (14 atoms, 72 k-points) to 24 s (28 atoms, 20 k-points, cell with vacuum) on 4 vCPUs (AMD EPYC), summing to 76 s.", "r²SCAN single point with band energies, 3 runs (cell with vacuum): from 27 s (42 atoms, 20 k-points, bands at 28 k-points) to 2.0 min (84 atoms, 9 k-points, bands at 20 k-points) on 16 vCPUs (AMD EPYC), summing to 3.0 min.", "r²SCAN single point with band energies, 2 runs (14 atoms, bands at 1 k-point): 12 s (36 k-points) and 14 s (48 k-points) on 4 vCPUs (Intel Xeon).", "HSE06 single point with band energies (14 atoms, 36 k-points, bands at 5 k-points): 38 s on 16 vCPUs (Intel Xeon).", "HSE06 single point, 3 runs (cell with vacuum): from 58 s (28 atoms, 9 k-points) to 10 min (56 atoms, 4 k-points) on 16 vCPUs, summing to 14 min.", "Together these used 12 vCPU-hours.", "These runs were for 3 cuts of its faces together."]}}